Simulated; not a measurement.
{"formula": "Ca3Pt4Ge4", "space_group": "Immm", "property": "orbital make-up of the electronic states", "method": {"name": "r²SCAN, with Löwdin's projections of the states", "program": "our DFT code", "known_error": "In our tests on 61 crystals, our DFT code and VASP agreed within 0.05 eV on a centre and 1 point on a share nine times in ten, but another choice of orbitals often changes a share by 10 to 60% of itself, and typically moves a centre by 0.1 eV, or by 0.3 for an early metal's d and 0.7 for a metal's p."}, "notes": ["Our DFT code projects the states on free atoms' orbitals, made orthogonal by Löwdin's method, and our own script averages over energy, so counts and shares are approximate.", "A shell's centre is the mean energy of the middle 80% of its filled states, over all its element's atoms, and its marks are the means around their 10% and 90% points. Its count includes its share of the bonds, so a formally empty shell has one too.", "Energies are from the Fermi level, and states are counted down to −12 eV, or −17 for Ge 4s and Ge 4p. A shell may have gaps between its marks, so its centre is a mean and needn't be a level. Weight in a distant band can pull a mark far out, and the centre too.", "Densities of states are of both spins, and are converged to about 5%, except beside narrow peaks and in dips. Those at the Fermi level are averaged over about 0.1 eV, so beside a steep edge they take in its tail.", "The rest of the states lies in shells that aren't named, such as most elements' outer s, or in no orbital, as between the atoms. Most metals' empty p shells aren't projected on, so their neighbours' counts and shares take in part of that weight.", "The empty d shell of Ca is projected on for the shares, and not for the counts.", "The d shell of Ca is wide enough to take in part of the neighbours' states, so its weight at the Fermi level can be too high.", "These states are calculated without spin–orbit coupling, which would split Pt 5d."], "caution": "The crystal's structure or ground state is in some doubt; see the notes after the results.", "values": {"filled_shells": {"Pt 5d": {"electrons_per_atom": 9.1, "centre_eV": -3.44, "lower_mark_eV": -5.2, "upper_mark_eV": -1.7}, "Ge 4s": {"electrons_per_atom": 1.6, "centre_eV": -8.9, "lower_mark_eV": -10.5, "upper_mark_eV": -2.8}, "Ge 4p": {"electrons_per_atom": 3.2, "centre_eV": -3.23, "lower_mark_eV": -6.1, "upper_mark_eV": -0.5}}, "states_at_the_fermi_level_per_eV_per_atom": 0.42, "mean_states_per_eV_per_atom_in_ranges_from_the_fermi_level": {"−1.5 to 0 eV": 0.49, "−0.3 to 0 eV": 0.42, "0 to 0.3 eV": 0.37, "0 to 1.5 eV": 0.34}, "shares_at_the_fermi_level_percent": {"Ge 4p": 45, "Pt 5d": 25, "Ca 3d": 19, "Ge 4s": 2, "the rest": 9}, "states_at_the_fermi_level_per_eV_per_atom_of_its_element": {"Ca 3d": 0.3, "Pt 5d": 0.29, "Ge 4s": 0.019, "Ge 4p": 0.52}}, "structure": {"cell": {"a": 4.217, "b": 7.145, "c": 13.724}, "sites": [["Ca", "2a", 0, 0, 0], ["Ca", "4j", 0.5, 0, 0.3739], ["Pt", "8l", 0, 0.3022, 0.3297], ["Ge", "4h", 0, 0.1773, 0.5], ["Ge", "4i", 0, 0, 0.2252]], "relaxed_in": "r²SCAN", "starting_structure": "a calculated one from the Alexandria database"}, "ground_state": {"method": "r²SCAN", "program": "our DFT code", "energy_above_hull_meV_per_atom": 79, "magnetic_order": "none"}, "notes_on_the_results": {"notes": ["Within 1.5 eV of the Fermi level the density of states, per eV and atom and averaged over about 0.1 eV, is highest (0.61) at −1.15 eV. Within 1.5 eV of the Fermi level it is lowest (0.29) at +0.40 eV.", "The remaining notes are on the crystal's structure and ground state.", "Another structure of this formula, one from Alexandria in space group Immm too but with its atoms arranged differently, lies 64 meV per atom below the crystal."]}, "run_times": {"this_property": ["Our DFT code, r²SCAN single point with density of states, 2 runs (11 atoms, 9×9×9 k-mesh, 16×16×16 k-mesh for the density of states): 77 to 95 s each on 16 vCPUs (Intel Xeon).", "Of these, the runs added for the analysis of the shells (methods run: r²SCAN) used 25 vCPU-minutes.", "Of these, the runs added for the analysis of the Fermi level (methods run: r²SCAN) used 21 vCPU-minutes.", "A calculation may also rest on runs that weren't added for it."]}}